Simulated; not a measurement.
{"material": "amorphous Zr₅₈Pb₃₇Ba₅ oxide", "nominal_atomic_percent": {"Ba": 1.94, "O": 61.24, "Pb": 14.34, "Zr": 22.48}, "how_its_cells_were_made": "The learned potential PET-MAD-S 1.6 cooled 6 melts of about 98 atoms (starting temperature 3900 to 4400 K) at 85 to 97 K/ps, with its pressure corrected to DFT's, to 45% of their starting temperature, and then to 300 K in a few ps. VASP, in r²SCAN+rVV10 without spin, then relaxed each glass's atoms and volume at 0 K. Springs kept the hot anions from pairing. So fast a quench leaves more disorder than a real glass has, and the composition may really crystallise or unmix.", "cell": "Number 3 of 6. One cell's values scatter about the glass's.", "atoms_in_the_cell": {"Ba": 2, "O": 60, "Pb": 14, "Zr": 22}, "structure": {"method": "A learned potential's quench, last relaxed in r²SCAN+rVV10 by our DFT code.", "cubic_cell_side_angstrom": 11.784, "positions_angstrom": {"Ba": [[4.22, 7.3, 9.49], [8.32, 9.41, 3.03]], "O": [[3.45, 5.6, 2.09], [8.09, 0.27, 9.64], [7.84, 7.94, 9.96], [1.99, 8.62, 10.36], [4.77, 7.25, 4.55], [1.75, 6.75, 8.19], [8.21, 6.74, 4.22], [10.7, 7.9, 9.06], [11.4, 3.07, 11.14], [5.23, 9.0, 7.83], [5.9, 2.79, 8.97], [7.22, 6.45, 7.24], [10.48, 4.79, 5.65], [7.82, 3.48, 7.35], [4.89, 5.18, 8.01], [4.19, 3.34, 3.45], [9.02, 1.2, 6.94], [1.62, 4.18, 0.94], [6.17, 5.06, 4.39], [10.72, 11.01, 7.79], [0.34, 1.17, 6.38], [0.01, 5.16, 9.57], [10.65, 8.04, 3.07], [9.91, 7.58, 6.39], [2.95, 10.83, 0.62], [0.33, 5.73, 2.36], [9.76, 5.3, 2.92], [8.04, 3.18, 4.61], [4.18, 1.23, 1.5], [9.69, 5.39, 11.71], [2.4, 9.35, 4.69], [1.73, 8.29, 1.93], [0.54, 7.34, 5.04], [4.38, 10.78, 2.97], [7.13, 5.39, 1.31], [11.29, 10.12, 5.05], [8.27, 3.11, 10.45], [0.06, 7.2, 0.11], [6.28, 0.26, 7.26], [8.77, 5.58, 9.2], [6.85, 9.01, 5.33], [6.23, 10.22, 1.15], [2.04, 3.41, 8.76], [10.51, 3.12, 8.18], [2.21, 5.86, 10.93], [8.81, 11.45, 4.63], [2.64, 2.34, 11.34], [10.27, 1.84, 4.63], [2.87, 0.6, 4.53], [2.86, 5.23, 5.4], [4.88, 3.68, 0.4], [8.22, 0.15, 1.97], [0.9, 10.84, 2.62], [7.97, 3.0, 1.95], [6.56, 1.45, 0.19], [1.71, 2.0, 2.47], [8.34, 9.44, 7.88], [6.45, 1.02, 3.71], [8.75, 7.71, 0.96], [6.48, 5.28, 10.56]], "Pb": [[1.62, 2.36, 4.9], [11.78, 8.95, 7.0], [2.87, 7.47, 6.09], [4.07, 0.76, 10.99], [4.09, 10.65, 5.18], [0.86, 4.87, 7.28], [4.0, 3.19, 7.72], [0.1, 1.24, 8.53], [0.98, 9.82, 0.21], [4.34, 9.12, 1.47], [8.83, 1.09, 11.64], [11.52, 3.38, 1.87], [5.73, 2.6, 5.03], [9.51, 10.24, 9.61]], "Zr": [[4.15, 5.38, 3.94], [6.79, 3.59, 0.2], [10.42, 0.01, 5.84], [7.43, 1.5, 8.26], [9.51, 3.12, 6.22], [1.79, 6.35, 1.17], [8.51, 1.34, 3.57], [10.45, 6.58, 4.7], [2.57, 0.14, 2.52], [6.63, 7.0, 5.38], [10.42, 6.69, 1.46], [8.85, 7.42, 8.2], [0.71, 9.08, 3.66], [1.47, 3.89, 10.65], [6.06, 0.26, 1.83], [3.36, 3.22, 1.53], [7.85, 4.77, 3.1], [8.02, 6.51, 11.3], [6.76, 4.73, 8.6], [6.61, 10.03, 7.06], [10.06, 4.1, 9.97], [0.7, 7.16, 9.87]]}}, "density": {"method": "The volume that VASP's r²SCAN+rVV10 gave after the learned potential's quench.", "known_error": "It was 4% from the measured density (root mean square) in 45 oxide glasses and dense films.", "g_per_cm3": 6.23}, "thermal_conductivity": {"method": "Calculated by the harmonic theory of Allen and Feldman, in r²SCAN+rVV10 without spin, by our plane-wave PAW DFT code. That relaxed the cell's atoms again at its volume, to 0.003 eV/Å, and found its force constants by perturbation theory, at 500 eV and Γ. They were interpolated to 4×4×4 wavevectors, with the long-ranged forces of the Born charges. A mode's diffusivity sums its couplings to the others by the heat flux, and we gave that sum's delta function a Gaussian's standard deviation of 0.94 meV, which is four spacings of the lower half of the modes. The modes have Bose–Einstein statistics, and the structure is frozen at every temperature. Anharmonicity, the long free paths of sound waves, any electrons' heat and a film's interfaces are left out.", "known_error": "It usually reads low, and it failed its check on films. For about 55 bulk oxide glasses at room temperature, it gave a median 0.8 of the measured value, and 0.65 to 1.1 for eight in ten. About a quarter of those were measured as diffusivities, which we multiplied by our own heat capacities. For 19 oxide and nitride films the median was 0.8 too, but that range was 0.5 to 1.6, and it predicted the changes between one laboratory's films no better than assuming none. In–Zn and In–Ga–Zn oxides read 0.45 to 0.75, and no oxide of Hf or Zr could be checked. Other temperatures are nearly unchecked, and the cold values can be much lower still, as Si₃N₄'s was at 100 K.", "cautions": ["Some of these results are doubtful; see the notes after them."], "at_300_k_w_per_m_k": 0.57, "along_x_y_and_z_at_300_k_w_per_m_k": [0.517, 0.587, 0.605], "by_temperature_w_per_m_k": {"100 K": 0.293, "150 K": 0.401, "200 K": 0.479, "250 K": 0.532, "300 K": 0.57, "400 K": 0.615, "500 K": 0.639, "600 K": 0.654}, "notes_on_the_results": {"cautions": ["In this cell, some interpolated modes away from Γ are imaginary, and are left out."]}}, "dielectric_response": {"method": "Perturbation theory in r²SCAN+rVV10 by our DFT code, on a shifted 2×2×2 mesh, with the ions' part from the harmonic modes at Γ. One soft mode can dominate that part in a cell.", "known_error": "These weren't themselves checked against measurements. In 356 oxide cells both constants were a median 2% above those of a method in VASP, whose static constant erred by about 25% against measured oxides. That one was 1.6 to 1.8 times too high for five of nine films with much La or Zr, and only 0.4 to 0.6 of the four highest measured constants, those of Nb₂O₅, SrTa₂O₆, LaLuO₃ and a bismuth borate.", "electronic_dielectric_constant": 4.46, "static_dielectric_constant": 21.9, "mean_born_charges_e": {"Ba": 2.96, "O": -2.58, "Pb": 2.88, "Zr": 4.93}}, "run_times": ["r²SCAN+rVV10 relaxation, perturbation theory with a field and Allen–Feldman sums in our DFT code (98 atoms): 888 s on 16 vCPUs (AMD EPYC)."]}